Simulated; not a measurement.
{"series": "Permittivity and gap: perovskite SrTiO₃ with 1 La for Sr and 1 Al for Ti in 4 formula units, in the lowest arrangement found, as a (hkl) film clamped to the lattice of SrRuO₃", "what_changes": "the film's plane", "about": "These values are gathered from the members' own records, and the series may have further members that aren't given here. A pair of members is compared in the methods that have both. The methods disagree on it if two put it in opposite orders, each by more than any stated margin, and it's otherwise too close to tell if one is within that margin. Signs are counted likewise. A percentage is null where the mean size is within the margin. Agreement between methods doesn't show that they're right.", "quantities": [{"quantity": "1000 over the static permittivity normal to the film", "methods_and_checks": ["DFT in VASP at 0 K, in small ordered cells, from structures that the learned potential PET-MAD proposed. Each functional has its own relaxations. A ferroelectric cell's permittivity is that of one frozen domain. So a dopant or strain that makes it more polar can lower it here, and yet raise it at room temperature, by bringing the Curie point nearer. No such permittivity has a check against measurements. Of the checks against measurements that bear on such cells, r²SCAN+rVV10 passed 2 and missed 4, as the members' records say. It missed the check of changes with doping and alloying. A doped cell is one arrangement in one shape of cell, either of which can decide the sign of a change. Undoped SrTiO₃ is slightly ferroelectric here in r²SCAN+rVV10 and PBEsol, but not in the LDA, so a change that undoes this can raise its permittivity. The real crystal isn't polar even when cold, because of its ions' quantum motion, which is left out here."], "members": [{"member": "(001)", "note": "As the cell repeats, its added La and Al atoms form endless rows of sites under 4 Å apart. By formal charges, its ions' shifts give a polarisation in µC/cm² of 4.4 in r²SCAN+rVV10, 6 in PBEsol and 3.3 in the LDA. Its own record lists a doubt.", "r²SCAN+rVV10": 17.7, "PBEsol": 15.7, "LDA": 18.9}, {"member": "(110)", "note": "As the cell repeats, its added La and Al atoms form endless rows of sites under 4 Å apart. By formal charges, its ions' shifts give a polarisation in µC/cm² of 1.4 in r²SCAN+rVV10, 5.3 in PBEsol and 1.9 in the LDA. Its own record lists a doubt.", "r²SCAN+rVV10": 3.2, "PBEsol": 9.0, "LDA": 8.1}, {"member": "(111)", "note": "As the cell repeats, its added La and Al atoms form endless rows of sites under 4 Å apart. By formal charges, its ions' shifts give a polarisation in µC/cm² of 3.1 in r²SCAN+rVV10, 5.3 in PBEsol and 2.2 in the LDA. Its own record lists a doubt.", "r²SCAN+rVV10": 7.7, "PBEsol": 8.9, "LDA": 9.3}], "agreement": {"margin": 0.4, "all methods": {"on_each_member's_sign": {"agree": 3, "disagree": 0}, "on_each_pair's_order": {"agree": 2, "disagree": 0, "too_close_to_tell": 1}}, "PBEsol against r²SCAN+rVV10": {"on_each_member's_sign": {"agree": 3, "disagree": 0}, "on_each_pair's_order": {"agree": 2, "disagree": 0, "too_close_to_tell": 1}, "mean_difference": 1.67, "mean_absolute_difference_as_percent_of_the_mean_size": 31.5, "mean_absolute_difference_in_changes_between_members_as_percent_of_their_mean_size": 53.8}, "LDA against r²SCAN+rVV10": {"on_each_member's_sign": {"agree": 3, "disagree": 0}, "on_each_pair's_order": {"agree": 3, "disagree": 0}, "mean_difference": 2.57, "mean_absolute_difference_as_percent_of_the_mean_size": 26.9, "mean_absolute_difference_in_changes_between_members_as_percent_of_their_mean_size": 25.5}}}, {"quantity": "1000 over the mean static permittivity", "methods_and_checks": ["DFT in VASP at 0 K, in small ordered cells, from structures that the learned potential PET-MAD proposed. Each functional has its own relaxations. A ferroelectric cell's permittivity is that of one frozen domain. So a dopant or strain that makes it more polar can lower it here, and yet raise it at room temperature, by bringing the Curie point nearer. No such permittivity has a check against measurements. Of the checks against measurements that bear on such cells, r²SCAN+rVV10 passed 2 and missed 4, as the members' records say. It missed the check of changes with doping and alloying. A doped cell is one arrangement in one shape of cell, either of which can decide the sign of a change. Undoped SrTiO₃ is slightly ferroelectric here in r²SCAN+rVV10 and PBEsol, but not in the LDA, so a change that undoes this can raise its permittivity. The real crystal isn't polar even when cold, because of its ions' quantum motion, which is left out here."], "members": [{"member": "(001)", "note": "As the cell repeats, its added La and Al atoms form endless rows of sites under 4 Å apart. By formal charges, its ions' shifts give a polarisation in µC/cm² of 4.4 in r²SCAN+rVV10, 6 in PBEsol and 3.3 in the LDA. Its own record lists a doubt.", "r²SCAN+rVV10": 5.4, "PBEsol": 3.6, "LDA": 7.7}, {"member": "(110)", "note": "As the cell repeats, its added La and Al atoms form endless rows of sites under 4 Å apart. By formal charges, its ions' shifts give a polarisation in µC/cm² of 1.4 in r²SCAN+rVV10, 5.3 in PBEsol and 1.9 in the LDA. Its own record lists a doubt.", "r²SCAN+rVV10": 3.0, "PBEsol": 8.2, "LDA": 8.6}, {"member": "(111)", "note": "As the cell repeats, its added La and Al atoms form endless rows of sites under 4 Å apart. By formal charges, its ions' shifts give a polarisation in µC/cm² of 3.1 in r²SCAN+rVV10, 5.3 in PBEsol and 2.2 in the LDA. Its own record lists a doubt.", "r²SCAN+rVV10": 6.0, "PBEsol": 7.6, "LDA": 8.8}], "agreement": {"margin": 0.3, "all methods": {"on_each_member's_sign": {"agree": 3, "disagree": 0}, "on_each_pair's_order": {"agree": 1, "disagree": 2}}, "PBEsol against r²SCAN+rVV10": {"on_each_member's_sign": {"agree": 3, "disagree": 0}, "on_each_pair's_order": {"agree": 1, "disagree": 2}, "mean_difference": 1.67, "mean_absolute_difference_as_percent_of_the_mean_size": 59.7, "mean_absolute_difference_in_changes_between_members_as_percent_of_their_mean_size": 233.3}, "LDA against r²SCAN+rVV10": {"on_each_member's_sign": {"agree": 3, "disagree": 0}, "on_each_pair's_order": {"agree": 1, "disagree": 1, "too_close_to_tell": 1}, "mean_difference": 3.57, "mean_absolute_difference_as_percent_of_the_mean_size": 74.3, "mean_absolute_difference_in_changes_between_members_as_percent_of_their_mean_size": 110.0}}}, {"quantity": "the permittivity between fields of ±1 MV/cm normal to the film", "methods_and_checks": ["DFT in VASP at 0 K, in small ordered cells, from structures that the learned potential PET-MAD proposed. Each functional has its own relaxations. Of the checks against measurements that bear on such cells, r²SCAN+rVV10 passed none and missed 1, as the members' records say. A doped cell is one arrangement in one shape of cell, either of which can decide the sign of a change."], "members": [{"member": "(001)", "note": "As the cell repeats, its added La and Al atoms form endless rows of sites under 4 Å apart. Its own record lists a doubt.", "r²SCAN+rVV10": 56.3, "PBEsol": 63.1, "LDA": 52.8}, {"member": "(110)", "note": "As the cell repeats, its added La and Al atoms form endless rows of sites under 4 Å apart. The field switches it in PBEsol. Its own record lists a doubt.", "r²SCAN+rVV10": 120.0, "PBEsol": 143.0, "LDA": 109.0}, {"member": "(111)", "note": "As the cell repeats, its added La and Al atoms form endless rows of sites under 4 Å apart. The field switches it in PBEsol. Its own record lists a doubt.", "r²SCAN+rVV10": 115.0, "PBEsol": 136.0, "LDA": 98.1}], "agreement": {"margin": 3.3, "all methods": {"on_each_member's_sign": {"agree": 3, "disagree": 0}, "on_each_pair's_order": {"agree": 3, "disagree": 0}}, "PBEsol against r²SCAN+rVV10": {"on_each_member's_sign": {"agree": 3, "disagree": 0}, "on_each_pair's_order": {"agree": 3, "disagree": 0}, "mean_difference": 16.9, "mean_absolute_difference_as_percent_of_the_mean_size": 17.4, "mean_absolute_difference_in_changes_between_members_as_percent_of_their_mean_size": 25.4}, "LDA against r²SCAN+rVV10": {"on_each_member's_sign": {"agree": 3, "disagree": 0}, "on_each_pair's_order": {"agree": 3, "disagree": 0}, "mean_difference": -10.5, "mean_absolute_difference_as_percent_of_the_mean_size": 10.8, "mean_absolute_difference_in_changes_between_members_as_percent_of_their_mean_size": 21.0}}}, {"quantity": "the gap, in eV", "methods_and_checks": ["DFT in VASP at 0 K, in small ordered cells, from structures that the learned potential PET-MAD proposed. Each functional has its own relaxations, but for the hybrids and any G₀W₀, which are on the r²SCAN+rVV10 structures. Of the checks against measurements that bear on such cells, HSE06 passed 1 and missed none, as the members' records say. A doped cell is one arrangement in one shape of cell, either of which can decide the sign of a change."], "members": [{"member": "(001)", "note": "As the cell repeats, its added La and Al atoms form endless rows of sites under 4 Å apart. Its own record lists a doubt.", "r²SCAN+rVV10": 2.32, "PBEsol": 2.02, "LDA": 1.96, "HSE06": 3.45, "dielectric-dependent hybrid": 3.51}, {"member": "(110)", "note": "As the cell repeats, its added La and Al atoms form endless rows of sites under 4 Å apart. Its own record lists a doubt.", "r²SCAN+rVV10": 2.33, "PBEsol": 2.05, "LDA": 2.0, "HSE06": 3.46, "dielectric-dependent hybrid": 3.52}, {"member": "(111)", "note": "As the cell repeats, its added La and Al atoms form endless rows of sites under 4 Å apart. Its own record lists a doubt.", "r²SCAN+rVV10": 2.33, "PBEsol": 2.04, "LDA": 1.99, "HSE06": 3.47, "dielectric-dependent hybrid": 3.53}], "agreement": {"margin": 0.02, "all methods": {"on_each_member's_sign": {"agree": 3, "disagree": 0}, "on_each_pair's_order": {"agree": 0, "disagree": 0, "too_close_to_tell": 3}}, "PBEsol against r²SCAN+rVV10": {"on_each_member's_sign": {"agree": 3, "disagree": 0}, "on_each_pair's_order": {"agree": 0, "disagree": 0, "too_close_to_tell": 3}, "mean_difference": -0.29, "mean_absolute_difference_as_percent_of_the_mean_size": 12.5, "mean_absolute_difference_in_changes_between_members_as_percent_of_their_mean_size": null}, "LDA against r²SCAN+rVV10": {"on_each_member's_sign": {"agree": 3, "disagree": 0}, "on_each_pair's_order": {"agree": 0, "disagree": 0, "too_close_to_tell": 3}, "mean_difference": -0.343, "mean_absolute_difference_as_percent_of_the_mean_size": 14.8, "mean_absolute_difference_in_changes_between_members_as_percent_of_their_mean_size": null}, "HSE06 against r²SCAN+rVV10": {"on_each_member's_sign": {"agree": 3, "disagree": 0}, "on_each_pair's_order": {"agree": 0, "disagree": 0, "too_close_to_tell": 3}, "mean_difference": 1.13, "mean_absolute_difference_as_percent_of_the_mean_size": 48.7, "mean_absolute_difference_in_changes_between_members_as_percent_of_their_mean_size": null}, "dielectric-dependent hybrid against r²SCAN+rVV10": {"on_each_member's_sign": {"agree": 3, "disagree": 0}, "on_each_pair's_order": {"agree": 0, "disagree": 0, "too_close_to_tell": 3}, "mean_difference": 1.19, "mean_absolute_difference_as_percent_of_the_mean_size": 51.3, "mean_absolute_difference_in_changes_between_members_as_percent_of_their_mean_size": null}}}]}